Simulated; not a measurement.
{"formula": "CuAgAu", "space_group": "P2_1/m", "property": "relaxed structure and formation energy", "method": {"name": "r²SCAN", "program": "dft", "known_error": "On alloys and other crystals with few anions or none in our tests, it missed measured formation enthalpies by 0.05 eV per atom and volumes by 1.5% on average. Its competing phases and elements may have used any of our builds. Put on one zero, their energies agreed within 0.13 meV per atom in nine of ten, but about one magnetic run in fifty ended in another state."}, "notes": ["A learned potential took the relaxation's first steps, and DFT finished it. No distortion of lower symmetry was looked for, except any that an order of spins or orbitals brings, so the crystal may be unstable against one.", "The values with spin–orbit coupling rest on a further run, with no atom moved. All the others leave it out.", "The hull is built from a list of measured and predicted phases of these elements, in the same method. Most of those were relaxed by a learned potential and then loosely by DFT, which in a few left the potential's cell as it was.", "In our tests the cohesive energies of 22 transition metals missed by 0.4 eV per atom on average, and a compound carries its elements' errors in proportion.", "The states at the Fermi level are averaged over about 0.1 eV.", "The formation energy is relative to fcc Cu, fcc Ag and fcc Au.", "Our list of phases has no other structure of this formula, so none was compared."], "structure": {"cell": {"a": 2.818, "b": 4.148, "c": 8.073, "beta": 99.92}, "sites": [["Cu", "2e", 0.0381, 0.25, 0.0825], ["Ag", "2e", 0.2068, 0.25, 0.4136], ["Au", "2e", 0.3952, 0.25, 0.787]], "relaxed_in": "r²SCAN", "before_relaxation": {"source": "a calculated one from the Alexandria database", "space_group": "P2_1/m", "cell": {"a": 2.84, "b": 4.211, "c": 8.186, "beta": 99.58}, "sites": [["Cu", "2e", 0.0308, 0.25, 0.0821], ["Ag", "2e", 0.2067, 0.25, 0.4132], ["Au", "2e", 0.3972, 0.25, 0.7854]]}}, "values": {"formation_energy_eV_per_atom": -0.019, "energy_above_hull_meV_per_atom": 39, "cohesive_energy_eV_per_atom": 3.41, "band_gap_eV": 0.0, "states_at_fermi_level_per_eV_per_atom": 0.27, "unenhanced_sommerfeld_coefficient_mJ_per_K2_per_mol_of_atoms": 0.63, "density_g_per_cm3": 13.16, "volume_Å3_per_atom": 15.49, "magnetic_order": "none", "formation_energy_with_spin_orbit_eV_per_atom": -0.026, "band_gap_with_spin_orbit_eV": 0.0, "states_at_fermi_level_with_spin_orbit_per_eV_per_atom": 0.26, "dimensions_of_bonding": 3, "is_polar": false, "nearest_neighbours_Å": {"Cu–Cu": 2.45, "Cu–Ag": 2.63, "Cu–Au": 2.71}, "neighbours": {"Cu": "4 Cu (2 at 2.45 and 2 at 2.82 Å), 1 Ag at 2.63 Å and 6 Au (2 at 2.71, 2 at 2.72 and 2 at 2.74 Å)", "Ag": "1 Cu at 2.63 Å, 6 Ag (2 at 2.82 and 4 at 2.86 Å) and 5 Au (3 at 2.97 and 2 at 2.98 Å) [cuboctahedron]", "Au": "6 Cu (2 at 2.71, 2 at 2.72 and 2 at 2.74 Å), 2 Au at 2.82 Å and 5 Ag (3 at 2.97 and 2 at 2.98 Å)"}, "lowest_mixture_of_other_formulas": [{"formula": "Ag4Au3", "space_group": "Immm", "share_of_atoms": 0.467, "formation_energy_eV_per_atom": -0.074, "structure_is_from": "Alexandria"}, {"formula": "Cu3Au", "space_group": "Pm-3m", "share_of_atoms": 0.444, "formation_energy_eV_per_atom": -0.041, "structure_is_from": "the Materials Project"}, {"formula": "Ag3Au", "space_group": "Pm-3m", "share_of_atoms": 0.089, "formation_energy_eV_per_atom": -0.059, "structure_is_from": "the Materials Project"}], "energy_above_that_mixture_meV_per_atom": 39}, "notes_on_the_results": {"notes": ["No lower state came from starting with parallel spins."]}, "run_times": {"relaxation_and_ground_state": ["The learned potential PET-MAD, first guess at the structure, which DFT may not use (6 atoms): 10 s on 4 vCPUs (Intel Xeon).", "r²SCAN single point, 4 runs (6 atoms): from 12 s (96 k-points, spin-polarised) to 23 s (364 k-points, spin-polarised, light settings) on 4 vCPUs (AMD EPYC), summing to 66 s.", "r²SCAN relaxation, 2 runs (6 atoms, 7 steps): 8 s (416 k-points) and 22 s (972 k-points) on 16 vCPUs (AMD EPYC).", "r²SCAN single point with band energies (6 atoms, 480 k-points, bands at 638 k-points): 10 s on 16 vCPUs (AMD EPYC).", "r²SCAN single point with density of states (6 atoms, 200 k-points, 1,600-point k-mesh for the density of states): 9 s on 16 vCPUs (AMD EPYC).", "r²SCAN+SOC single point with density of states (6 atoms, 200 k-points, 1,600-point k-mesh for the density of states): 32 s on 16 vCPUs (AMD EPYC).", "Together these used 27 vCPU-minutes."]}}